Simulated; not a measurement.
{"formula": "ZrSiTe4", "space_group": "Cmc2_1", "property": "refractive index and optical absorption", "method": {"name": "r²SCAN+rVV10 by independent particles, moved to HSE06's gap, without excitons, local fields, phonons or spin–orbit coupling", "program": "dft", "known_error": "In our tests on 54 crystals with direct gaps over 1.2 eV, it missed the refractive index measured below the gap by 3% on average, while Abbe numbers were about a quarter too high, and absorption near the edge was often only half the measured."}, "notes": ["Local fields would lower the index and the absorption most for light polarised perpendicular to its layers. In our tests on four layered semiconductors, that index less the one within the layers was 0.2 to 0.6 too high, so a large birefringence may be half the real one, and a small one many times too small or of the wrong sign. If p, d or f levels of Te form a band edge, spin–orbit coupling mixes them, which can brighten a weak or forbidden transition, though not one that parity forbids, and can shrink the spread between polarisations.", "Coordinates of k are in the reciprocal axes of the conventional cell.", "The remaining notes are on the crystal's structure and ground state.", "Without spin–orbit coupling, a narrow gap in r²SCAN+rVV10 of a compound of Sb, Te, Hg or Tl can be too wide as well as too narrow."], "caution": "Some of these results are doubtful; see the notes after them.", "values": {"refractive_index_at_long_wavelengths": 3.59, "electronic_permittivity": 12.9, "refractive_index_at_589_nm": 4.07, "refractive_index_at_589_nm_by_polarisation": {"along a": 3.99, "along b": 3.85, "along c": 4.35}, "birefringence_at_long_wavelengths": 0.467, "birefringence_at_589_nm": 0.494, "abbe_number": null, "onset_of_direct_absorption_at_1_per_μm_eV": 1.2, "onset_above_band_gap_eV": 0.39, "onset_of_direct_absorption_at_10_per_μm_eV": 1.61, "direct_absorption_at_589_nm_per_μm": 18, "efficiency_of_an_ideal_solar_cell_0.5_μm_thick_by_direct_absorption_percent": 20.0}, "structure": {"cell": {"a": 3.977, "b": 16.096, "c": 10.984}, "sites": [["Zr", "4a", 0, 0.1546, 0], ["Si", "4a", 0, 0.2691, 0.1919], ["Te", "4a", 0, 0.1258, 0.7218], ["Te", "4a", 0, 0.2194, 0.4183], ["Te", "4a", 0, 0.3986, 0.6863], ["Te", "4a", 0, 0.4807, 0.4676]], "relaxed_in": "r²SCAN+rVV10", "starting_structure": "a calculated one from the Alexandria database"}, "ground_state": {"method": "r²SCAN+rVV10", "program": "dft", "energy_above_hull_meV_per_atom": 14, "magnetic_order": "none"}, "notes_on_the_results": {"notes": ["Every transition is moved up by 0.33 eV, which makes the least direct gap 0.89 eV, as in HSE06. The band gap in HSE06 is 0.81 eV, and without phonons nothing is absorbed between the two.", "The transition across r²SCAN+rVV10's least direct gap, at the zone-boundary point k = (0, 1, 0), is weak: its Kane energy 2|p|²/m is 0.03 eV, as a mean over polarisations (0.00 along a, 0.09 along b and 0.00 along c). The first transition at that point whose mean Kane energy is 1 eV or more lies 0.85 eV higher.", "Direct absorption that is under 1 per μm, but can still matter in a thick piece, begins at the least direct gap of 0.89 eV.", "Some polarisation reaches 1 per μm at 1.19 eV, and at 1.37 eV all of them do, a spread of 0.18 eV. By axis, it is first reached at 1.19 eV along a, 1.37 eV along b and 1.19 eV along c.", "Up to 8 eV, the mean ε₂, smoothed, has a peak of 16 at 3.6 eV.", "Light of 589 nm lies above the direct gap, so the index there is the real part of a complex one, which we haven't tested and which can change fast with the wavelength. The mean index rises by 0.1024 from 656 to 486 nm, for an Abbe number of 29.9, which doesn't count, since the crystal absorbs at or near those wavelengths.", "Sunlight (AM1.5G) offers 53.7 mA/cm² above the band gap of 0.81 eV, of which a film 500 nm thick on a mirror, with no reflection at its front, absorbs 41.6 by direct transitions. With only the radiative loss of a perfect absorber with that gap, a film's efficiency would be 20.0%.", "Spin–orbit coupling, which is left out, narrows the least direct gap by 0.09 eV, and may move the onsets by as much.", "The onsets share the error of HSE06's gap. In our tests on 27 semiconductors to which it gave under 1 eV, HSE06 missed the measured gap by 0.2 eV on average."]}, "run_times": {"this_property": ["HSE06 single point with band energies (12 atoms, 81 k-points, bands at 6 k-points): 91 s on 16 vCPUs (AMD EPYC).", "r²SCAN+rVV10 single point with independent-particle optics, 2 runs (12 atoms, 120 k-points): 70 s (1 k-point for the optics, 30 empty bands) and 15 min (73 empty bands) on 4 vCPUs (AMD EPYC).", "Together these used 87 vCPU-minutes."]}}